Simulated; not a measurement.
{"formula": "Ba3AuIn3Ge2", "space_group": "P-62m", "property": "optical response and colour of a metal", "method": {"name": "r²SCAN", "program": "dft", "known_error": "In our tests on 21 metals, its reflectance near 633 nm missed the measured one by 4 percentage points in the median, but by 19 to 28 in copper, TiN and AuAl₂, and in an earlier test by 38 in VN."}, "notes": ["The spectrum is that of independent particles, without local fields or spin–orbit coupling. The free electrons' damping isn't calculated, but taken as 0.1 eV. The transitions between bands are smeared by 0.1 eV, and their lifetimes, which would smooth peaks and dips, are left out.", "A reflectance is a flat surface's at normal incidence, and the colour is that of its mirror reflection in daylight. They and ε are means over polarisations. The film is free-standing and has that mean ε, and the sunlight is AM1.5G. The sphere is far smaller than the wavelength, and a value for a range is a mean over photon energy. The dip is the lowest clear local minimum from 390 to 750 nm, and its place is only rough.", "The lowest plasmon is taken as the first energy at which ε₁ rises through zero with an ε₂ under 2, or under 5 if that zero is sharp. The strongest peak of energy loss can lie far higher. Over 8 eV ε₁ often grazes zero, so the plasmon can be many eV wide, and another zero could have counted. Its energy hasn't been tested against measurement."], "values": {"unscreened_plasma_energy_of_free_electrons_eV": 2.39, "least_unscreened_plasma_energy_over_polarisations_eV": 2.08, "polarisation_of_plasmon_and_onset": "along c", "lowest_plasmon_eV": 10.5, "interband_onset_eV": null, "reflectance_percent": {"450 nm": 60, "550 nm": 55, "633 nm": 60, "650 nm": 60}, "permittivity_at_633_nm": {"ε1": -3.7, "ε2": 24}, "dip_in_reflectance": {"wavelength_nm": 520, "reflectance_percent": 53}, "interband_ε2": {"0.5 eV": 17, "0.75 eV": 22, "1 eV": 41, "1.25 eV": 36, "1.5 eV": 32, "2 eV": 23, "3 eV": 10, "5 eV": 4.8}, "plasmonic_quality_−ε1/ε2_at_633_nm": 0.15, "colour_CIELAB": {"L*": 80, "a*": 5, "b*": -2, "C*": 5}, "sunlight_absorbed_by_an_opaque_piece_percent": 42, "daylight_through_a_10_nm_film_percent": 22, "width_of_hyperbolic_range_eV": 0.0, "absorption_of_a_small_sphere_in_water_um2_per_um3": {"400 to 700 nm": 16, "700 to 1350 nm": 3.8}, "mean_interband_ε2_from_800_to_2500_nm": 31}, "structure": {"cell": {"a": 7.885, "c": 4.893}, "sites": [["Ba", "3f", 0.418, 0, 0], ["Au", "1a", 0, 0, 0], ["In", "3g", 0.761, 0, 0.5], ["Ge", "2d", "1/3", "2/3", 0.5]], "relaxed_in": "r²SCAN", "starting_structure": "a calculated one from the Alexandria database"}, "ground_state": {"method": "r²SCAN", "program": "dft", "energy_above_hull_meV_per_atom": 95, "magnetic_order": "none"}, "notes_on_the_results": {"notes": ["The free electrons' plasma energy is 2.39 eV (2.1 across c and 2.9 along c). The plasmon is given for light polarised along c, where the crystal conducts best. That polarisation's ε₁ first rises through zero at 0.51 eV, but with an ε₂ of 17 that is too damped to count as a plasmon. The lowest zero that is sharp, or has little loss, is the plasmon at 10.50 eV.", "Up to 8 eV, the mean ε₂ of the transitions between bands has a local peak of 40 at 1.1 eV. For light polarised along c, the ε₂ of the transitions between bands is already over 1 at 0.3 eV, the lowest energy that is looked at, so no onset is given. A clear window, in which it stays under 1 just above the plasmon, is looked for only where the plasmon lies under 5 eV.", "At 633 nm, depending on the polarisation, it reflects 60% across c and 58% along c, a contrast of 2 points.", "The absorption of a small sphere of it in water has no strong, clear peak between 0.5 and 5 eV, but rises to 100 μm² per μm³ by 5 eV. The sphere's plasmon needs ε₁ near −3.5 and a small ε₂.", "From 2.59 eV to 3.27 eV, ε₁ is negative for one polarisation and positive for another, and that is the widest of several such stretches. But to count as hyperbolic it has to be larger in size than ε₂ in both, and no such range is 0.05 eV wide. Within that stretch it comes nearest at 3.12 eV, where ε is −7.8 + 11i across c and 1.4 + 9.2i along c."]}, "run_times": {"this_property": ["r²SCAN single point with independent-particle optics (9 atoms, 324 k-points, 146 bands, k·p interpolation between the k-points): 1.9 min on 4 vCPUs (AMD EPYC)."]}}